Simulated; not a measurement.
{"formula": "Ca2TaN3", "space_group": "Cmc2_1", "property": "surface energy and band edges", "of": {"face": "(0 0 1)", "terminations": ["Ta, with 2 Ca at 0.17 Å beneath it as cut", "N, with 2 N at 0.32 Å beneath it as cut"]}, "method": {"name": "r²SCAN on a slab", "program": "dft"}, "notes": ["The cut breaks 10.5 Ca–N (2.45 to 2.71 Å) and 2.6 Ta–N (1.96 Å) bonds per nm², for the two new faces together.", "The slab's two sides differ, so its energy and stress are their means, and any pair of numbers is in the order of the terminations.", "The slab is bare and stoichiometric. A learned potential (PET-OMat) chose its cut.", "The values leave out spin–orbit coupling.", "The remaining notes are on the crystal's structure and ground state.", "The gap in r²SCAN is typically 20 to 30% too narrow, by our tests.", "With spin–orbit coupling a gap in r²SCAN is usually too narrow, so it needn't be nearer the real one than the gap without."], "caution": "Some of these results are doubtful; see the notes after them.", "structure": {"cell": {"a": 11.342, "b": 6.695, "c": 5.122}, "sites": [["Ca", "8b", 0.1648, 0.1637, 0], ["Ta", "4a", 0, 0.3408, 0.467], ["N", "4a", 0, 0.3747, 0.0877], ["N", "8b", 0.1428, 0.1914, 0.5249]], "relaxed_in": "r²SCAN", "starting_structure": "a calculated one from the Alexandria database", "slab": {"atoms": 36, "thickness_A": 15.4, "surface_cell": {"a": 6.59, "b": 6.59, "gamma": 118.9}}}, "values": {"mean_surface_energy_J_per_m2": null, "ionisation_energy_eV": null, "electron_affinity_eV": null}, "ground_state": {"method": "r²SCAN", "program": "dft", "energy_above_hull_meV_per_atom": 0, "magnetic_order": "none"}, "notes_on_the_results": {"notes": ["As cut, the slab has an electric field inside, from a polar cut or from charge that passes between its sides, and it wasn't relaxed. Another termination of this face needn't have one. Such a field tilts a slab's levels, and makes its energy depend on its thickness. So its figures are unreliable, and none is given as a value."], "on_the_method": {"known_error": "None applies, since it gives no value."}}, "run_times": {"this_property": ["The learned potential PET-OMat, first guess at the structure, which DFT may not use (12 atoms): 8 s on 4 vCPUs (Intel Xeon).", "The learned potential PET-OMat, screening and relaxations of candidate slabs, 4 runs (at most 128 atoms): from 55 s (1 face) to 7.5 min (13 faces) on 16 vCPUs, summing to 13 min.", "r²SCAN relaxation in a fixed cell, 6 runs (cell with vacuum): from 28 s (24 atoms, 12 k-points, 5 steps) to 2.4 min (48 atoms, 8 k-points, 5 steps) on 16 vCPUs, summing to 7.9 min.", "r²SCAN single point, 11 runs: from 8 s (12 atoms, 80 k-points) to 3.0 min (48 atoms, 8 k-points, cell with vacuum) on 4 vCPUs, summing to 8.8 min.", "r²SCAN single point, 5 runs: from 12 s (12 atoms, 1,053 k-points) to 89 s (36 atoms, 81 k-points, cell with vacuum) on 16 vCPUs, summing to 3.6 min.", "r²SCAN single point with band energies, 3 runs (cell with vacuum): from 67 s (36 atoms, 12 k-points, bands at 22 k-points) to 7.0 min (72 atoms, 8 k-points, bands at 18 k-points) on 16 vCPUs, summing to 9.3 min.", "r²SCAN single point with band energies, 2 runs (12 atoms, 36 k-points, bands at 1 k-point): 13 s each on 4 vCPUs (Intel Xeon).", "HSE06 single point with band energies (12 atoms, 36 k-points, bands at 4 k-points): 31 s on 16 vCPUs (AMD EPYC).", "HSE06 single point, 3 runs (6 k-points, cell with vacuum): from 90 s (24 atoms) to 6.4 min (48 atoms) on 16 vCPUs, summing to 11 min.", "Together these used 13 vCPU-hours.", "These runs were for 4 cuts of its faces together."]}}